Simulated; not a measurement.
{"material": "amorphous Al₇₅La₁₈Hf₇ oxide", "nominal_atomic_percent": {"Al": 29.59, "Hf": 2.76, "La": 7.1, "O": 60.55}, "how_its_cells_were_made": "The learned potential PET-MAD-S 1.6 cooled 6 melts of about 98 atoms (starting temperature 3100 to 3600 K) at 69 to 79 K/ps, with its pressure corrected to DFT's, to 45% of their starting temperature, and then to 300 K in a few ps. VASP, in r²SCAN+rVV10 without spin, then relaxed each glass's atoms and volume at 0 K. Springs kept the hot anions from pairing. So fast a quench leaves more disorder than a real glass has, and the composition may really crystallise or unmix.", "cell": "Number 4 of 6. One cell's values scatter about the glass's.", "atoms_in_the_cell": {"Al": 29, "Hf": 3, "La": 7, "O": 60}, "structure": {"method": "A learned potential's quench, last relaxed in r²SCAN+rVV10 by our DFT code.", "cubic_cell_side_angstrom": 10.793, "positions_angstrom": {"Al": [[6.4, 6.48, 8.46], [7.27, 10.1, 3.79], [8.74, 3.45, 1.47], [7.28, 8.28, 10.34], [10.01, 4.97, 4.1], [9.96, 1.53, 10.42], [7.11, 0.65, 9.31], [9.05, 5.49, 6.95], [4.72, 9.84, 2.63], [4.32, 0.78, 0.31], [10.69, 8.25, 8.02], [1.75, 0.33, 9.48], [8.49, 2.68, 7.72], [4.79, 6.59, 3.22], [1.88, 6.64, 3.89], [1.78, 6.64, 9.51], [1.71, 9.52, 2.87], [0.43, 2.92, 8.02], [7.91, 9.11, 7.46], [5.9, 1.79, 2.64], [4.51, 5.93, 10.34], [2.99, 8.78, 0.2], [0.96, 3.84, 0.26], [3.68, 3.56, 1.91], [4.26, 2.88, 4.95], [0.01, 0.13, 7.16], [2.74, 8.69, 7.78], [1.71, 3.89, 5.58], [6.36, 4.62, 1.31]], "Hf": [[3.92, 5.8, 6.72], [5.53, 8.37, 5.58], [6.6, 1.17, 6.09]], "La": [[9.85, 9.41, 1.03], [6.87, 4.44, 4.53], [2.67, 0.16, 5.56], [10.02, 8.52, 4.74], [10.02, 1.62, 4.0], [4.44, 2.68, 8.44], [9.43, 5.75, 10.03]], "O": [[2.35, 5.57, 5.32], [6.22, 5.82, 2.56], [3.15, 6.52, 2.72], [10.03, 1.72, 7.32], [0.43, 2.63, 9.8], [0.13, 3.74, 4.92], [1.86, 3.67, 7.32], [6.89, 3.08, 2.08], [7.75, 4.53, 0.31], [3.85, 9.12, 6.52], [2.98, 1.33, 10.17], [4.38, 3.94, 3.46], [10.19, 4.32, 0.86], [0.14, 10.3, 2.94], [5.97, 6.94, 10.23], [8.15, 0.49, 4.74], [1.63, 8.92, 1.25], [4.67, 5.2, 8.72], [2.57, 6.94, 7.94], [7.53, 8.43, 5.88], [5.8, 2.12, 4.37], [8.61, 7.57, 0.41], [7.56, 5.35, 7.88], [3.19, 7.08, 10.54], [4.71, 4.05, 6.24], [2.56, 2.5, 4.88], [6.7, 2.21, 7.94], [1.16, 9.16, 7.21], [4.41, 1.88, 1.7], [1.64, 8.38, 4.23], [8.96, 3.92, 3.18], [2.06, 3.49, 1.49], [9.74, 4.09, 7.9], [9.42, 1.76, 1.3], [3.2, 10.4, 3.28], [0.13, 0.05, 10.18], [5.33, 7.21, 7.3], [8.8, 5.61, 5.23], [4.68, 4.55, 0.66], [4.53, 1.48, 6.42], [5.6, 1.16, 10.02], [9.59, 9.61, 7.61], [5.24, 8.34, 3.38], [4.97, 6.43, 5.0], [7.6, 7.87, 8.64], [10.03, 6.89, 7.21], [0.27, 0.07, 5.44], [8.55, 1.74, 9.42], [2.71, 9.52, 9.38], [0.15, 6.35, 3.63], [6.97, 10.56, 7.67], [7.57, 10.0, 10.36], [0.37, 7.7, 9.61], [6.22, 0.06, 2.51], [1.24, 5.11, 9.9], [1.53, 0.87, 7.83], [4.28, 9.82, 0.86], [8.47, 9.05, 3.13], [7.95, 2.81, 5.95], [5.84, 10.26, 4.96]]}}, "density": {"method": "The volume that VASP's r²SCAN+rVV10 gave after the learned potential's quench.", "known_error": "It was 4% from the measured density (root mean square) in 45 oxide glasses and dense films.", "g_per_cm3": 4.29}, "thermal_conductivity": {"method": "Calculated by the harmonic theory of Allen and Feldman, in r²SCAN+rVV10 without spin, by our plane-wave PAW DFT code. That relaxed the cell's atoms again at its volume, to 0.003 eV/Å, and found its force constants by perturbation theory, at 500 eV and Γ. They were interpolated to 4×4×4 wavevectors, with the long-ranged forces of the Born charges. A mode's diffusivity sums its couplings to the others by the heat flux, and we gave that sum's delta function a Gaussian's standard deviation of 1.3 meV, which is four spacings of the lower half of the modes. The modes have Bose–Einstein statistics, and the structure is frozen at every temperature. Anharmonicity, the long free paths of sound waves, any electrons' heat and a film's interfaces are left out.", "known_error": "It usually reads low, and it failed its check on films. For about 55 bulk oxide glasses at room temperature, it gave a median 0.8 of the measured value, and 0.65 to 1.1 for eight in ten. About a quarter of those were measured as diffusivities, which we multiplied by our own heat capacities. For 19 oxide and nitride films the median was 0.8 too, but that range was 0.5 to 1.6, and it predicted the changes between one laboratory's films no better than assuming none. In–Zn and In–Ga–Zn oxides read 0.45 to 0.75, and no oxide of Hf or Zr could be checked. Other temperatures are nearly unchecked, and the cold values can be much lower still, as Si₃N₄'s was at 100 K.", "at_300_k_w_per_m_k": 0.926, "along_x_y_and_z_at_300_k_w_per_m_k": [0.997, 0.989, 0.792], "by_temperature_w_per_m_k": {"100 K": 0.411, "150 K": 0.601, "200 K": 0.743, "250 K": 0.848, "300 K": 0.926, "400 K": 1.03, "500 K": 1.09, "600 K": 1.12}}, "dielectric_response": {"method": "Perturbation theory in r²SCAN+rVV10 by our DFT code, on a shifted 2×2×2 mesh, with the ions' part from the harmonic modes at Γ. One soft mode can dominate that part in a cell.", "known_error": "These weren't themselves checked against measurements. In 356 oxide cells both constants were a median 2% above those of a method in VASP, whose static constant erred by about 25% against measured oxides. That one was 1.6 to 1.8 times too high for five of nine films with much La or Zr, and only 0.4 to 0.6 of the four highest measured constants, those of Nb₂O₅, SrTa₂O₆, LaLuO₃ and a bismuth borate.", "electronic_dielectric_constant": 3.12, "static_dielectric_constant": 13.8, "mean_born_charges_e": {"Al": 2.69, "Hf": 4.4, "La": 3.94, "O": -1.98}}, "run_times": ["r²SCAN+rVV10 relaxation, perturbation theory with a field and Allen–Feldman sums in our DFT code (99 atoms): 439 s on 16 vCPUs (AMD EPYC)."]}